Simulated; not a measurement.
{"formula": "Ir2Pt", "space_group": "P-3m1", "property": "orbital make-up of the electronic states", "method": {"name": "r²SCAN, with Löwdin's projections of the states", "program": "our DFT code", "known_error": "In our tests on 61 crystals, our DFT code and VASP agreed within 0.05 eV on a centre and 1 point on a share nine times in ten, but another choice of orbitals often changes a share by 10 to 60% of itself, and typically moves a centre by 0.1 eV, or by 0.3 for an early metal's d and 0.7 for a metal's p."}, "notes": ["Our DFT code projects the states on free atoms' orbitals, made orthogonal by Löwdin's method, and our own script averages over energy, so counts and shares are approximate.", "A shell's centre is the mean energy of the middle 80% of its filled states, over all its element's atoms, and its marks are the means around their 10% and 90% points. Its count includes its share of the bonds, so a formally empty shell has one too.", "Energies are from the Fermi level, and states are counted down to −12 eV. A shell may have gaps between its marks, so its centre is a mean and needn't be a level. Weight in a distant band can pull a mark far out, and the centre too.", "Densities of states are of both spins, and are converged to about 5%, except beside narrow peaks and in dips. Those at the Fermi level are averaged over about 0.1 eV, so beside a steep edge they take in its tail.", "The rest of the states lies in shells that aren't named, such as most elements' outer s, or in no orbital, as between the atoms. Most metals' empty p shells aren't projected on, so their neighbours' counts and shares take in part of that weight.", "These states are calculated without spin–orbit coupling, which would split Ir 5d and Pt 5d."], "structure": {"cell": {"a": 2.743, "c": 6.708}, "sites": [["Ir", "2d", "1/3", "2/3", 0.3403], ["Pt", "1a", 0, 0, 0]], "relaxed_in": "r²SCAN", "starting_structure": "a calculated one from the Alexandria database"}, "values": {"filled_shells": {"Ir 5d": {"electrons_per_atom": 7.8, "centre_eV": -3.89, "lower_mark_eV": -6.9, "upper_mark_eV": -0.9}, "Pt 5d": {"electrons_per_atom": 8.9, "centre_eV": -3.99, "lower_mark_eV": -6.8, "upper_mark_eV": -1.1}}, "states_at_the_fermi_level_per_eV_per_atom": 1.11, "mean_states_per_eV_per_atom_in_ranges_from_the_fermi_level": {"−1.5 to 0 eV": 0.93, "−0.3 to 0 eV": 0.97, "0 to 0.3 eV": 1.21, "0 to 1.5 eV": 0.93}, "shares_at_the_fermi_level_percent": {"Ir 5d": 64, "Pt 5d": 31, "the rest": 5}, "states_at_the_fermi_level_per_eV_per_atom_of_its_element": {"Ir 5d": 1.06, "Pt 5d": 1.02}}, "ground_state": {"method": "r²SCAN", "program": "our DFT code", "energy_above_hull_meV_per_atom": 47, "magnetic_order": "none"}, "notes_on_the_results": {"notes": ["Within 1.5 eV of the Fermi level the density of states, per eV and atom and averaged over about 0.1 eV, is highest (1.47) at +0.40 eV. Within 1.5 eV of the Fermi level it is lowest (0.28) at the upper end of that range."]}, "run_times": {"this_property": ["Our DFT code, r²SCAN single point with density of states (3 atoms, 1,350 k-points, 7,290-point k-mesh for the density of states): 19 s on 4 vCPUs (AMD EPYC)."]}}